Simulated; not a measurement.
{"step": "Ir(hfac)(CO)2* → Ir(hfac)(CO)* + CO*", "covered_by": "NH*, 9 in the cell, or 5.6 a nm²", "abbreviations": {"hfac": "hexafluoroacetylacetonate, C5HO2F6"}, "face": "Ir(111)", "about": "Part of a network of reactions for the thermal atomic layer deposition of Ir on itself. The slab was cut from the crystal at rev-vdW-DF2's lattice (a = 3.859 Å), and is 11.1 Å thick, with its lowest 67% of atoms held. In rev-vdW-DF2's tests of this slab with Cl, CO and an adatom, a finer k-mesh than the energies' moved an energy of adsorption by up to 0.02 eV (1.0%), a wider cell (where the site was the same) by 0.05 eV (2.3%), and more held layers by 0.06 eV (2.9%), where the percentages are of those energies' mean size.", "method": "Plane-wave PAW DFT in our DFT code. rev-vdW-DF2 made the structures and vibrations, from starts that learned potentials proposed, and r²SCAN+rVV10, optB88-vdW and RPBE are single points on those structures. optB88-vdW is close kin to rev-vdW-DF2, so their agreement shows little. RPBE has no dispersion, so it binds large fragments too weakly, to the slab and to each other. A star marks what is adsorbed. Energies are electronic, with no zero-point energy unless they say so. PET-MAD ran with D3 dispersion. The slab is Ir150, with its lowest 100 atoms held, in a cell of 1.61 nm² by 30 Å, with a dipole correction. Its k-mesh is 2×2 shifted for structures and 3×3 shifted for energies, which are extrapolated from a Gaussian smearing of 0.2 eV. Each energy had a search for lower electronic states. rev-vdW-DF2's also tested for a magnet, and the other methods have spin only where it found one. In a bond or a structure the slab's atoms are marked (s) and the layer's (l), and z is from the slab's highest atom under the layer alone. Atoms count as bonded within 1.22 times the sum of their covalent radii plus 0.1 Å, and hollows of different stacking aren't told apart. Wavenumbers are with the slab held still, so by the reduced mass the stretch of a bond to one of its atoms is too low, by up to about half where that atom is much the lighter. The layer is held still too, so the stretch of a heavy atom's bond to one of its light atoms can be several times too low. The layer's copies are spectators, and whatever the equation names is added to them. Every structure has that same count, which stay whole on the slab but are arranged anew, and its energy is taken against the layer alone, as its own search arranged it, which needn't be the lowest way. What is added can squeeze the spectators into the rest of a small cell, which can cost more than on a wide face at this coverage. Only a metal atom that is added, bare or in a complex, may bond to spectators, and not if one of its ligands is their like. Any other bond to one counts as another species, and so as another step. Whether such a layer would form, or last at a process's temperature, isn't tested here. Each reactant and product is at its lowest found, in a cell of its own with the whole layer. But Ir(hfac)(CO)2* was sought by landing the free molecule, so a lower form may lie behind a barrier. A path may pass through such a form, and the values still count from the given one.", "the_layer_alone_in_rev-vdW-DF2": {"copies_by_their_bonds": {"N to 3 Ir": 9}}, "search": "The learned potential PET-MAD began 18 scans and 40 guesses with the bonds half made, tried tops in 64 further arrangements of the spectators, and refined the lowest. DFT tried 3 of its lowest paths, and a lower one may exist. Moves between sites, of the spectators too, are taken to be faster than the step.", "known_errors": ["Against 15 barriers of small molecules on Ru, Rh, Ir and NiAl, derived from measurements (three are those of functionals that match molecular beams, one of them RPBE), the mean absolute error was 0.41 eV (46% of the mean size) in rev-vdW-DF2, 0.50 (55%) in r²SCAN+rVV10, 0.35 (39%) in optB88-vdW and 0.16 (18%) in RPBE. On average rev-vdW-DF2 put the 7 from the gas 0.56 eV (77%) too low, the 5 splittings on the surface 0.29 eV (31%) too low and the 3 recombinations 0.28 eV (22%) too high. In rev-vdW-DF2, 29 differences between them of over 0.2 eV (0.87 on average) were 58% off, and 86% had the right sign. So rev-vdW-DF2 missed our pass mark (0.2 eV and 25%, with differences under 50% off and 85% right in sign). RPBE met it. Trends between faces are barely tested. No measured case had a halogen, a precursor or a large ligand, or was on Mo or a silicide.", "In all 26 whole reactions that were checked against tabulated enthalpies (of metal halides, carbonyls and RuO₄), all four methods put the way from the gaseous precursor to the film too far uphill, by a mean 1.6 to 1.9 eV a molecule (47% to 57% of the mean size). Their spread doesn't show this error, and how it's shared among the steps is unknown.", "That check is of clean faces. Among spectators only two values were checked, water's binding among O on Ru and CO's barrier to burning among O on Rh (with 0.44 of a layer, against the measured 0.5), and the mean absolute error was 0.18 eV (20% of the mean size) in rev-vdW-DF2, 0.33 (37%) in r²SCAN+rVV10, 0.18 (21%) in optB88-vdW and 0.27 (30%) in RPBE. These are too few for a pass.", "A lower arrangement may exist. A fragment that is no step's reactant has seldom had such a start.", "Of 161 random states and tops on covered faces, a search twice as long from another seed found one lower by over 0.1 eV for 29 (18%), by 1.12 eV at most, and only a higher one for 25. It found one for 1 of the 2 that had none.", "In 14 random cases with no spin in the narrower cells, VASP's r²SCAN+rVV10 gave the saddles' heights over their two ends within 0.008 eV of this program's on average (1.0% of their mean size), and 0.04 eV at worst."], "outcome": "The top is a saddle that was converged on DFT's forces, with a negative curvature along its mode. DFT relaxations from its two sides gave the structures before and after it. Those could stop at 0.05 eV/Å, so either may be a shelf and no true minimum.", "top_above_the_reactants_eV": {"covered": {"r²SCAN+rVV10": 0.83, "RPBE": 0.77}, "clean": {"rev-vdW-DF2": 0.32, "r²SCAN+rVV10": 0.28, "optB88-vdW": 0.3, "RPBE": 0.22}}, "top_above_the_free_molecule_eV": {"covered": {"r²SCAN+rVV10": -2.46, "optB88-vdW": -2.04, "RPBE": 0.31, "signs": "differ, but only by RPBE's"}, "clean": {"rev-vdW-DF2": -2.53, "r²SCAN+rVV10": -3.34, "optB88-vdW": -2.54, "RPBE": 0.15}}, "rise_of_the_top_from_the_clean_face_eV": {"r²SCAN+rVV10": 0.88, "optB88-vdW": 0.51, "RPBE": 0.16, "signs": "agree"}, "entrance": "PET-MAD pressed the molecule through the layer onto the slab and lifted it off in several ways, and DFT relaxed only the highest point of the lowest one or two, with the height of its centre held and springs that keep its bonds from stretching far, which can raise it. A point whose layer then moved by over 0.8 Å is passed over, so the easiest way in may be lower. It lay 3.8 Å from the slab, and at -0.87 eV against the free molecule in rev-vdW-DF2. So no clear barrier over the gas was seen, but the potential may hide one further in.", "rates": {"about": "By transition-state theory, at kT/h over the highest in free energy of the top and the two sides, with no tunnelling, diffusion or count of equivalent paths. Where two fragments meet, a constant is per site, and is to be multiplied by both coverages. The adsorbate's atoms vibrate harmonically on a rigid slab, with imaginary modes and those under 50 cm⁻¹ raised to that, which understates the entropy of what is loosely bound. They leave out the layer's own vibrations and the entropy of its arrangements. The products apart have no energy here, so no rise to them is counted.", "°C": [200, 300, 400], "forward": {"rev-vdW-DF2_zero_point_change_to_the_top_eV": -0.03, "rev-vdW-DF2_prefactor_over_the_top_at_300_°C_per_s": "8.4e+12", "log10_rate_constant_per_s": {"rev-vdW-DF2": [4.6, 6.1, 7.2], "r²SCAN+rVV10": [4.3, 5.9, 7.0], "optB88-vdW": [4.6, 6.1, 7.2], "RPBE": [4.9, 6.3, 7.4], "range": [0.6, 0.4, 0.4], "range_without_RPBE": [0.3, 0.2, 0.2]}}, "from_the_gas": {"about": "Of an ideal gas that is trapped at every collision, and then either leaves or takes this step, on 15 sites a nm². It assumes a free way to where the path begins, which may be a ready hole in the layer, so the real chance may be orders of magnitude lower.", "collisions_per_site_and_s_at_10_Pa": [3800.0, 3400.0, 3200.0], "log10_chance_per_collision_if_the_way_in_is_free": {"rev-vdW-DF2": [0.0, 0.0, 0.0], "r²SCAN+rVV10": [0.0, 0.0, 0.0], "optB88-vdW": [0.0, 0.0, 0.0], "RPBE": [-9.6, -9.0, -8.4], "range": [9.6, 9.0, 8.4], "range_without_RPBE": [0.0, 0.0, 0.0]}}}, "in_rev-vdW-DF2": {"apart": {"Ir(hfac)(CO)2*": "Ir to 3 Ir; C to 1 Ir (×2)"}, "along_the_path": {"before": {"eV_against_the_top_on_the_structures_mesh": -0.38, "parting_Ir1–C4_Å": 2.04, "bonded": "Ir to 3 Ir; C to 1 Ir (×2)"}, "top": {"eV_against_the_top_on_the_structures_mesh": 0.0, "parting_Ir1–C4_Å": 2.79, "bonded": "Ir to 3 Ir; C to 1 Ir (×2)"}, "after": {"eV_against_the_top_on_the_structures_mesh": -0.3, "parting_Ir1–C4_Å": 3.25, "bonded": "Ir to 3 Ir; C to 1 Ir; C to 2 Ir"}}, "at_the_top": {"bonds_to_the_slab_Å": {"Ir1–Ir(s)": [2.57, 2.68, 2.69], "C2–Ir(s)": [1.97], "C4–Ir(s)": [1.88]}, "own_bonds_Å": {"Ir1–C2": 1.99, "C2–O3": 1.2, "C4–O5": 1.17, "Ir1–O6": 2.06, "O6–C7": 1.28, "C7–C8": 1.4, "C8–C10": 1.4, "Ir1–O11": 2.06, "C10–O11": 1.27, "C10–C12": 1.54, "C12–F13": 1.35, "C12–F14": 1.34, "C12–F15": 1.37, "C7–C16": 1.54, "C16–F17": 1.36, "C16–F18": 1.35, "C16–F19": 1.35}, "bader_charge_e": -0.69, "bader_charges_e": {"Ir1": 0.64, "C2": 0.77, "O3": -1.11, "C4": 0.88, "O5": -1.12, "O6": -1.06, "C7": 0.79, "C8": -0.03, "C10": 0.8, "O11": -1.04, "C12": 1.74, "F13": -0.62, "F14": -0.63, "F15": -0.63, "C16": 1.74, "F17": -0.63, "F18": -0.62, "F19": -0.63}, "work_function_eV": {"the_layer_alone": 3.59, "with_it": 4.27}, "wavenumbers_cm-1": "201i 24 27 30 37 41 63 64 76 91 95 101 128 139 164 187 192 224 227 246 257 260 314 346 397 406 455 467 478 486 491 492 506 542 572 581 657 662 715 718 782 793 919 1042 1056 1075 1111 1129 1132 1200 1256 1441 1501 1512 1741 1890 3105", "to_the_nearest_spectators_Å": ["F19–H(l) 2.35", "O3–H(l) 2.36", "F17–H(l) 2.40"], "structure_Å": "Ir1 0.00 0.00 2.04; C2 1.92 0.52 1.98; O3 2.69 0.67 2.87; C4 0.78 -2.67 1.71; O5 0.96 -3.09 2.79; O6 -1.63 -0.85 2.97; C7 -2.45 -0.19 3.70; C8 -2.40 1.15 4.08; H9 -3.21 1.55 4.70; C10 -1.33 2.01 3.77; O11 -0.27 1.73 3.13; C12 -1.42 3.46 4.27; F13 -1.51 3.52 5.62; F14 -0.37 4.20 3.89; F15 -2.55 4.06 3.78; C16 -3.65 -1.00 4.22; F17 -4.83 -0.39 3.89; F18 -3.63 -1.09 5.57; F19 -3.68 -2.25 3.72; Ir(s) 0.32 -1.83 0.09; Ir(s) -1.02 0.52 -0.25; Ir(s) 1.68 0.56 0.02; H(l) -2.32 -3.28 2.13; H(l) 4.28 -0.90 2.12; H(l) -6.38 -0.95 2.14"}}, "run_times": ["a search for a fragment's layers with the learned potential PET-MAD (200 atoms): 5,851 s on 16 vCPUs (AMD EPYC).", "anneals by molecular dynamics, and relaxations with a learned potential, and not DFT (168 atoms): 184 s on one shared H100.", "relaxations with a learned potential, and not DFT (168 atoms): 2 s on one shared H100.", "rev-vdW-DF2 relaxation of a slab in our DFT code, 5 runs (168 atoms): 226 to 295 s each on 16 vCPUs (AMD EPYC, Intel Xeon).", "a run of our DFT code that needed more memory, 3 runs (168 to 187 atoms): 270 to 315 s each on 16 vCPUs (AMD EPYC).", "rev-vdW-DF2 single point on a slab in our DFT code, with a search for lower electronic states, 3 runs (168 to 187 atoms): 750 to 1,170 s each on 32 vCPUs (AMD EPYC).", "a search for a fragment's poses with the learned potential PET-MAD (169 atoms): 2,943 s on 16 vCPUs (AMD EPYC).", "a search for a step's saddles with the learned potential PET-MAD, 2 runs (169 to 187 atoms): 1,190 to 2,714 s each on 16 vCPUs (AMD EPYC, Intel Xeon).", "a search for a fragment's poses among spectators with the learned potential PET-MAD (187 atoms): 1,814 s on 16 vCPUs (AMD EPYC).", "rev-vdW-DF2 search for a saddle and its ends in our DFT code, with the learned potential PET-MAD choosing the steps (187 atoms): 3,563 s on 16 vCPUs (AMD EPYC).", "r²SCAN+rVV10 single point on a slab in our DFT code, with a search for lower electronic states, 2 runs (168 to 187 atoms): 834 to 1,407 s each on 16 vCPUs (AMD EPYC, Intel Xeon).", "optB88-vdW single point on a slab in our DFT code, with a search for lower electronic states, 2 runs (168 to 187 atoms): 304 to 817 s each on 16 vCPUs (AMD EPYC).", "RPBE single point on a slab in our DFT code, with a search for lower electronic states, 2 runs (168 to 187 atoms): 168 to 415 s each on 16 vCPUs (AMD EPYC, Intel Xeon).", "rev-vdW-DF2 single point on a slab in our DFT code, with a search for lower electronic states (168 atoms): 190 s on 16 vCPUs (Intel Xeon).", "rev-vdW-DF2 force constants of an adsorbate by finite differences in our DFT code, 4 runs (187 atoms): 1,668 to 6,035 s each on 16 vCPUs (AMD EPYC, Intel Xeon)."]}